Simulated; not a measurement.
{"formula": "SrLaScO4", "space_group": "I4mm", "property": "band gap", "method": {"name": "HSE06, without phonons or spin–orbit coupling, but for the values that name the coupling", "program": "dft", "known_error": "In our tests on crystals other than halides to which it gave 4 to 6 eV, HSE06 missed 14 measured band gaps by 0.4 eV on average, nearly always too narrow, and 28 edges of absorption by as much, either way."}, "notes": ["HSE06's band edges were sought on its k-mesh, at points where the ground state's bands lie at or near their edges, and where its own levels pointed to a narrower gap. So a place that symmetry doesn't fix is usually taken from those bands, and is only rough.", "Coordinates of k are in the reciprocal axes of the conventional cell."], "values": {"band_gap_eV": 4.84, "gap_type": "indirect, but nearly direct", "valence_top_at": "near k = (0.18, 0, 0)", "conduction_bottom_at": "zone-boundary point k = (0, 0, 1)", "least_direct_gap_eV": 4.87, "least_direct_gap_at": "zone-boundary point k = (0, 0, 1)", "band_gap_with_spin_orbit_eV": 4.83}, "structure": {"cell": {"a": 4.031, "c": 12.572}, "sites": [["Sr", "2a", 0, 0, 0], ["La", "2a", 0, 0, 0.2851], ["Sc", "2a", 0, 0, 0.6395], ["O", "2a", 0, 0, 0.4684], ["O", "2a", 0, 0, 0.8126], ["O", "4b", 0, 0.5, 0.1506]], "relaxed_in": "r²SCAN", "starting_structure": "a calculated one from the Materials Project"}, "ground_state": {"method": "r²SCAN", "program": "dft", "energy_above_hull_meV_per_atom": 42, "band_gap_eV": 3.77, "magnetic_order": "none"}, "notes_on_the_results": {"notes": ["The gap with spin–orbit coupling is HSE06's, less the 0.01 eV that the coupling takes from the gap in r²SCAN on this structure.", "The remaining notes are on the crystal's structure and ground state.", "Another structure of this formula, one from the Materials Project in space group Cmc2_1, lies 9 meV per atom below the crystal."]}, "run_times": {"this_property": ["HSE06 single point with band energies (7 atoms, 75 k-points, bands at 6 k-points): 13 s on 16 vCPUs (AMD EPYC).", "r²SCAN+SOC single point with band energies (7 atoms, 100 k-points, with a search for the band edges over many further k-points): 13 s on 16 vCPUs (AMD EPYC).", "Together these used 6.9 vCPU-minutes.", "Of these, the runs added for a study of the band edges with spin–orbit coupling (methods run: r²SCAN+SOC) used 3.5 vCPU-minutes.", "A calculation may also rest on runs that weren't added for it."]}}